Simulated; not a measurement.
{"fragment": "Sc(CH3NC(CH3)NCH2)", "formula": "ScC4H8N2", "covered_by": "N*, 14 in the cell, or 12.1 a nm²", "face": "Al₃Sc(111)", "about": "Part of a network of reactions for the thermal atomic layer deposition of Al3Sc on itself. The slab was cut from the crystal at rev-vdW-DF2's lattice (a = 4.094 Å), and is 7.3 Å thick, with its lowest 50% of atoms held and Al and Sc outermost. In rev-vdW-DF2 it had the lowest surface energy of 9 endings of 5 low-index faces that aren't polar, each in its smallest cell, at chemical potentials midway between those of the film's equilibria with its two neighbouring solids. In rev-vdW-DF2's tests of this slab with Cl, CO and an adatom, a finer k-mesh than the energies' moved an energy of adsorption by up to 0.03 eV (2.3%), a wider cell (where the site was the same) by 0.04 eV (2.8%), and more held layers by 0.11 eV (7.6%), where the percentages are of those energies' mean size.", "method": "Plane-wave PAW DFT in our DFT code. rev-vdW-DF2 made the structures and vibrations, from starts that learned potentials proposed, and r²SCAN+rVV10, optB88-vdW and RPBE are single points on those structures. optB88-vdW is close kin to rev-vdW-DF2, so their agreement shows little. RPBE has no dispersion, so it binds large fragments too weakly, to the slab and to each other. A star marks what is adsorbed. Energies are electronic, with no zero-point energy unless they say so. PET-MAD ran with D3 dispersion. The slab is Al48Sc16, with its lowest 32 atoms held, in a cell of 1.16 nm² by 27.5 Å, with a dipole correction. Its k-mesh is 2×2 shifted for structures and 3×3 shifted for energies, which are extrapolated from a Gaussian smearing of 0.2 eV. Each energy had a search for lower electronic states. rev-vdW-DF2's also tested for a magnet, and the other methods have spin only where it found one. In a bond or a structure the slab's atoms are marked (s) and the layer's (l), and z is from the slab's highest atom under the layer alone. Atoms count as bonded within 1.22 times the sum of their covalent radii plus 0.1 Å, and hollows of different stacking aren't told apart. Wavenumbers are with the slab held still, so by the reduced mass the stretch of a bond to one of its atoms is too low, by up to about half where that atom is much the lighter. The layer is held still too, so the stretch of a heavy atom's bond to one of its light atoms can be several times too low. The layer's copies are spectators, and whatever the equation names is added to them. Every structure has that same count, which stay whole on the slab but are arranged anew, and its energy is taken against the layer alone, as its own search arranged it, which needn't be the lowest way. What is added can squeeze the spectators into the rest of a small cell, which can cost more than on a wide face at this coverage. Only a metal atom that is added, bare or in a complex, may bond to spectators, and not if one of its ligands is their like. Any other bond to one counts as another species, and so as another step. Whether such a layer would form, or last at a process's temperature, isn't tested here.", "the_layer_alone_in_rev-vdW-DF2": {"copies_by_their_bonds": {"N to 2 Al and 1 Sc": 7, "N to 3 Al and 1 Sc": 4, "N to 3 Al and 2 Sc": 2, "N to 3 Al": 1}, "copies_under_a_slab_atom": 6, "it_rebuilds_the_face": "It moves atoms of the slab by up to about 1.8 Å."}, "known_errors": ["Against 9 binding energies of H, O and small molecules on Ru, Rh and Ir, derived from measurements, the mean absolute error was 0.33 eV (29% of the mean size) in rev-vdW-DF2, 0.49 (43%) in r²SCAN+rVV10, 0.33 (29%) in optB88-vdW and 0.29 (25%) in RPBE. In rev-vdW-DF2, all of them were too strong. RPBE's error is mostly that of NH₃ and two alkanes, which it binds too weakly or not at all. In rev-vdW-DF2, 7 differences between them of over 0.2 eV (0.61 on average) were 25% off, and 100% had the right sign. So rev-vdW-DF2 missed our pass mark (0.2 eV and 25%, with differences under 50% off and 85% right in sign). Trends between faces are barely tested. No measured case had a halogen, a precursor or a large ligand, or was on Mo or a compound.", "In all 26 whole reactions that were checked against tabulated enthalpies (of metal halides, carbonyls and RuO₄), all four methods put the way from the gaseous precursor to the film too far uphill, by a mean 1.6 to 1.9 eV a molecule (47% to 57% of the mean size). Their spread doesn't show this error, and how it's shared among the steps is unknown.", "That check is of clean faces. Among spectators only two values were checked, water's binding among O on Ru and CO's barrier to burning among O on Rh (with 0.44 of a layer, against the measured 0.5), and the mean absolute error was 0.18 eV (20% of the mean size) in rev-vdW-DF2, 0.33 (37%) in r²SCAN+rVV10, 0.18 (21%) in optB88-vdW and 0.27 (30%) in RPBE. These are too few for a pass.", "A lower arrangement may exist. A fragment that is no step's reactant has seldom had such a start.", "Of 161 random states and tops on covered faces, a search twice as long from another seed found one lower by over 0.1 eV for 29 (18%), by 1.12 eV at most, and only a higher one for 25. It found one for 1 of the 2 that had none.", "In 14 random cases with no spin in the narrower cells, VASP's r²SCAN+rVV10 gave the saddles' heights over their two ends within 0.008 eV of this program's on average (1.0% of their mean size), and 0.04 eV at worst."], "search": "The learned potential PET-MAD relaxed 56 starts, and then 48 changes to the lowest. Some were set aside, as two spectators came within bonding distance (3 starts); it bonded to a spectator (3 starts); it broke up (2 starts); one of the slab's atoms left its site (2 starts). Another learned potential relaxed the lowest again. DFT relaxed 3 of the proposed structures.", "reaction": "Sc(solid) + 4 CH4(g) + 2 NH3(g) → Sc(CH3NC(CH3)NCH2)* + 7 H2(g)", "its_energy_eV": {"covered": {"rev-vdW-DF2": -0.19, "r²SCAN+rVV10": 0.09, "optB88-vdW": -0.38, "RPBE": 1.6, "range": "1.98 eV, 350% of their mean size (0.47 eV without RPBE)", "signs": "differ"}, "clean": {"rev-vdW-DF2": 2.66, "r²SCAN+rVV10": 3.1, "optB88-vdW": 2.5, "RPBE": 4.46}}, "rise_from_the_clean_face_eV": {"rev-vdW-DF2": -2.85, "r²SCAN+rVV10": -3.01, "optB88-vdW": -2.89, "RPBE": -2.86, "range": "0.16 eV, 6% of their mean size (0.16 eV without RPBE)", "signs": "agree"}, "in_rev-vdW-DF2": {"bonded": "Sc to 3 Al and 1 Sc; C to 1 Al; N to 2 Al; Sc to a spectator's N (×3)", "bonded_on_the_clean_face": "Sc to 3 Al and 1 Sc; C to 1 Al and 1 Sc; N to 1 Sc", "bonds_to_the_slab_Å": {"Sc1–Sc(s)": [2.72], "Sc1–Al(s)": [3.18, 3.3, 3.42], "C2–Al(s)": [2.01], "N5–Al(s)": [2.13, 2.13]}, "own_bonds_Å": {"C2–N5": 1.51, "N5–C6": 1.39, "C6–C7": 1.5, "Sc1–N11": 2.2, "C6–N11": 1.32, "N11–C12": 1.46}, "bader_charge_e": "not given, as its basins were doubtful", "work_function_eV": {"the_layer_alone": 4.33, "with_it": 2.78}, "to_the_nearest_spectators_Å": ["Sc1–N(l) 2.00", "Sc1–N(l) 2.06", "Sc1–N(l) 2.06"], "structure_Å": "Sc1 0.00 0.00 0.79; C2 3.93 2.34 1.68; H3 3.80 3.25 2.29; H4 4.67 1.69 2.19; N5 2.62 1.61 1.55; C6 2.07 1.15 2.73; C7 2.73 1.53 4.03; H8 3.72 1.07 4.09; H9 2.89 2.62 4.06; H10 2.14 1.23 4.90; N11 0.99 0.39 2.71; C12 0.40 -0.12 3.95; H13 1.10 -0.75 4.52; H14 0.03 0.69 4.60; H15 -0.47 -0.75 3.70; Sc(s) 0.04 0.62 -1.87; Al(s) 2.97 0.48 -0.22; Al(s) 1.62 2.78 0.08; Al(s) -1.31 -2.12 -1.56; Al(s) 4.67 2.89 -0.11; N(l) 1.42 -0.48 -0.54; N(l) -1.44 -0.60 -0.56; N(l) 0.01 1.87 -0.08"}, "notes": ["Sc(CH3NC(CH3)NCH2)* is bound differently on the clean face (Sc to 3 Al and 1 Sc; C to 1 Al and 1 Sc; N to 1 Sc), so the two faces' values are of unlike states."], "doubts": ["Some of these results are doubtful; see the notes after them."], "notes_on_the_results": {"doubts": ["Sc(CH3NC(CH3)NCH2)*, with the layer, moves an atom of the slab by about 1.82 Å, so it doesn't simply lie on the face as that was cut."]}, "run_times": ["a search for a fragment's layers with the learned potential PET-MAD (84 atoms): 2,096 s on 16 vCPUs (AMD EPYC).", "anneals by molecular dynamics, and relaxations with a learned potential, and not DFT (78 atoms): 78 s on one shared H100.", "relaxations with a learned potential, and not DFT, 2 runs (78 to 93 atoms): 1 s each on one shared H100.", "rev-vdW-DF2 relaxation of a slab in our DFT code, 8 runs (78 to 93 atoms): 49 to 305 s each on 16 vCPUs (AMD EPYC, Intel Xeon).", "rev-vdW-DF2 single point on a slab in our DFT code, with a search for lower electronic states, 6 runs (78 to 93 atoms): 16 to 254 s each on 16 vCPUs (AMD EPYC, Intel Xeon).", "a search for a fragment's poses with the learned potential PET-MAD (79 atoms): 845 s on 16 vCPUs (AMD EPYC).", "a search for a fragment's poses among spectators with the learned potential PET-MAD (93 atoms): 1,021 s on 16 vCPUs (Intel Xeon).", "r²SCAN+rVV10 single point on a slab in our DFT code, with a search for lower electronic states, 3 runs (78 to 93 atoms): 140 to 248 s each on 16 vCPUs (Intel Xeon).", "optB88-vdW single point on a slab in our DFT code, with a search for lower electronic states, 3 runs (78 to 93 atoms): 35 to 132 s each on 16 vCPUs (AMD EPYC, Intel Xeon).", "RPBE single point on a slab in our DFT code, with a search for lower electronic states, 3 runs (78 to 93 atoms): 35 to 55 s each on 16 vCPUs (Intel Xeon).", "rev-vdW-DF2 force constants of an adsorbate by finite differences in our DFT code, 3 runs (93 atoms): 450 to 1,016 s each on 16 vCPUs (Intel Xeon)."]}